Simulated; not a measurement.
{"formula": "TaNi4Pd", "space_group": "F-43m", "property": "phonon-limited electrical resistivity", "method": {"name": "An attempt at harmonic phonons and their coupling to each spin's electrons by linear response in PBEsol, without spin–orbit coupling", "program": "dft", "known_error": "It leaves out magnons and disorder of the spins, and in our tests it gave 0.24 to 0.79 times the measured resistivities of seven magnets that are ordered at 300 K, and Fe's current a polarisation of 21%, against 77% measured in a film (arXiv:2412.20531)."}, "notes": ["It's in PBEsol since we don't run r²SCAN's linear response on magnets."], "caution": "The crystal's structure or ground state is in some doubt; see the notes after the results.", "values": {"resistivity_300K_microohm_cm": null}, "structure": {"cell": {"a": 6.616}, "sites": [["Ta", "4a", 0, 0, 0], ["Ni", "16e", 0.6247, 0.6247, 0.6247], ["Pd", "4c", 0.25, 0.25, 0.25]], "relaxed_in": "r²SCAN", "starting_structure": "a calculated one from the Alexandria database"}, "ground_state": {"method": "r²SCAN", "program": "dft", "energy_above_hull_meV_per_atom": 0, "magnetic_order": "ferromagnetic", "kind_of_order_is_decided_in_this_method": false}, "notes_on_the_results": {"notes": ["No value is given. PBEsol loses its moments, so the response would be of another state than the ground state's. Either state may be the real one.", "The remaining notes are on the crystal's structure and ground state.", "The magnetic order is undecided, since the lowest states are too close to rank with confidence. DFT often gives a metal weak moments that the real one lacks, so this one's may not be real."]}, "run_times": {"this_property": ["PBEsol single point, 3 runs (6 atoms): from 6 s (5×5×5 k-mesh, spin-polarised) to 10 s (11×11×11 k-mesh) on 4 vCPUs, summing to 22 s.", "PBEsol relaxation (6 atoms, 8×8×8 k-mesh, 5 steps): 9 s on 4 vCPUs (Intel Xeon).", "Together these used 2.1 vCPU-minutes."]}}